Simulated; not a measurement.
{"formula": "Mg2InCr3S8", "space_group": "R-3m", "property": "electronic permittivity and Born charges", "method": {"name": "HSE06 perturbation theory, with the ions held, on the structure from r²SCAN, in its magnetic order", "program": "dft", "known_error": "In our tests of HSE06 on 15 magnetic insulators, beside four in which it gave no value or didn't finish, the electronic permittivity was typically 6% from the measured one, and no crystal's mean error was much over 10%, except in two compounds of Eu, whose values were 20 and 51% too high."}, "notes": ["The indices and the reflectance, at normal incidence, hold well below the gap and above the vibrations, and the polarisability is by Clausius and Mossotti's relation. A single permittivity is a mean over directions, and the single index and the reflectance follow from the mean electronic permittivity. The principal indices are listed lowest first, and the birefringence is their spread.", "Tensors have x along a and y in the plane of a and b, and a Born tensor is that of the atom at its site's listed position, with a row for each direction of the field. An element's sites are numbered in the structure's order.", "The structure's stability wasn't tested in HSE06.", "The remaining notes are on the crystal's structure and ground state.", "r²SCAN can choose the wrong magnetic order, or give one to a crystal that really has none."], "caution": "The crystal's structure or ground state is in some doubt; see the notes after the results.", "structure": {"cell": {"a": 7.269, "c": 18.119}, "sites": [["Mg", "6c", 0, 0, 0.3748], ["In", "3a", 0, 0, 0], ["Cr", "9d", 0.5, 0, 0.5], ["S", "6c", 0, 0, 0.2376], ["S", "18h", 0.1556, 0.8444, 0.0933]], "relaxed_in": "r²SCAN", "starting_structure": "a calculated one from the Materials Project"}, "values": {"electronic_permittivity": 6.29, "refractive_index": 2.51, "principal_refractive_indices": [2.443, 2.541, 2.541], "birefringence": 0.097, "reflectance_below_the_gap": 0.185, "electronic_polarisability_Å3_per_formula_unit": 42.1, "electronic_permittivity_tensor": [[6.45, 0, 0], [0, 6.45, 0], [0, 0, 5.97]], "born_charges_e": [{"site": "Mg", "mean": 2.3, "tensor": [[2.17, 0, 0], [0, 2.17, 0], [0, 0, 2.55]]}, {"site": "In", "mean": 3.34, "tensor": [[2.46, 0, 0], [0, 2.46, 0], [0, 0, 5.09]]}, {"site": "Cr", "mean": 2.25, "tensor": [[1.88, 0, 0], [0, 3.5, -0.56], [0, -0.48, 1.37]]}, {"site": "S1", "mean": -1.77, "tensor": [[-1.81, 0, 0], [0, -1.81, 0], [0, 0, -1.69]]}, {"site": "S2", "mean": -1.86, "tensor": [[-1.82, -0.1, 0.16], [-0.1, -1.93, -0.1], [0.25, -0.14, -1.82]]}]}, "ground_state": {"method": "r²SCAN", "program": "dft", "energy_above_hull_meV_per_atom": 18, "magnetic_order": "antiferromagnetic"}, "notes_on_the_results": {"notes": ["The remaining notes are on the crystal's structure and ground state.", "Without a U, the gap in r²SCAN of a compound with moments on an open d shell can be several times too narrow."]}, "run_times": {"this_property": ["HSE06 single point (28 atoms, 16 k-points, spin-polarised): 45 s on 16 vCPUs (AMD EPYC).", "HSE06 DFPT permittivity and Born charges with their ground state (28 atoms, 16 k-points, further k-points of its own for the field's response, spin-polarised): 18 min on 32 vCPUs (Intel Xeon).", "Together these used 10 vCPU-hours."]}}